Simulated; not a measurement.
{"formula": "KClO4", "space_group": "Pnma", "property": "relaxed structure and ground state", "method": {"name": "PBE", "program": "dft", "in_general": "The crystal is relaxed with density functional theory in a plane-wave PAW code, using PBE, a GGA functional, with spin. DFT starts from a learned potential's guess (PET-MAD or PET-OMat) where that lies near the starting structure, and from the starting structure too where the guess goes far. A few collinear magnetic orders are tried wherever a moment survives, and the relaxation keeps the starting symmetry unless such an order lowers it. All this is at 0 K, for perfectly ordered crystals, without zero-point energy, spin–orbit coupling, a Hubbard U or long-range dispersion forces."}, "structure": {"cell": {"a": 9.095, "b": 5.824, "c": 7.455}, "sites": [["K", "4c", 0.1814, 0.25, 0.1614], ["Cl", "4c", 0.0676, 0.25, 0.6888], ["O", "4c", 0.1869, 0.25, 0.5569], ["O", "4c", 0.4251, 0.25, 0.9002], ["O", "8d", 0.0808, 0.0447, 0.8031]], "relaxed_in": "PBE", "starting_structure": "a measured one from the Crystallography Open Database", "before_relaxation": {"space_group": "Pnma", "cell": {"a": 8.768, "b": 5.624, "c": 7.204}, "sites": [["K", "4c", 0.1804, 0.25, 0.1614], ["Cl", "4c", 0.0695, 0.25, 0.6884], ["O", "4c", 0.194, 0.25, 0.5571], ["O", "4c", 0.4254, 0.25, 0.9061], ["O", "8d", 0.0809, 0.0406, 0.8056]]}}, "values": {"volume_Å3_per_atom": 16.46, "density_g_per_cm3": 2.33, "formation_energy_eV_per_atom": -0.635, "band_gap_eV": 5.54, "least_direct_gap_eV": 5.58, "magnetic_order": "none"}, "measured": ["Measured at 120 K: a = 8.768 Å, b = 5.624 Å and c = 7.204 Å (Marabello et al., Acta Crystallographica A, 2004; COD 9011079). The relaxed volume is 11.2% larger. In the measured cell, the relaxed fractional coordinates put every atom within 0.07 Å of its measured place."], "notes_on_the_results": {"notes": ["Relaxed KClO₄: space group Pnma, 24 atoms in the primitive cell, 16.46 Å³ per atom, 2.33 g/cm³", "Neighbours: K has 10 O at 2.95 to 3.24 Å [2 more O at 3.55 Å]. Cl has 4 O (2 at 1.46 and 2 at 1.47 Å). O1 has 1 Cl at 1.46 Å and 3 K (1 at 2.95 and 2 at 3.24 Å). O2 has 1 Cl at 1.46 Å and 1 K at 2.95 Å. O3 has 1 Cl at 1.47 Å and 3 K (1 at 2.95, 1 at 2.96 and 1 at 3.07 Å).", "Formation energy: −0.635 eV per atom, from bcc K (space group Im-3m), Cl₂ molecules and O₂ molecules.", "Magnetism: no moments survive from a start with parallel spins.", "Band gap (PBE): 5.54 eV, indirect, from a point near k = (0, 0, 0.33) to Γ. At their nearest, the two edges' k-points lie 0.28 Å⁻¹ apart. The least direct gap is 5.58 eV, at Γ. Here k is in the reciprocal axes of the conventional cell."]}, "run_times": {"this_calculation": ["PBE single point, 2 runs (24 atoms): 15 s (96 k-points) and 76 s (24 k-points, spin-polarised) on 4 vCPUs.", "PBE relaxation (24 atoms, 24 k-points, 7 steps): 16 s on 4 vCPUs (AMD EPYC).", "PBE single point with band energies (24 atoms, 24 k-points, bands at 55 k-points): 6 s on 16 vCPUs (AMD EPYC).", "PBE single point with band energies (24 atoms, 24 k-points, bands at 22 k-points): 22 s on 4 vCPUs (Intel Xeon).", "Together these used 10 vCPU-minutes."]}}